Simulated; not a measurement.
{"formula": "LiCuPu2O2Se2", "space_group": "P-4m2", "property": "Bader charges", "method": {"name": "r²SCAN, with Bader's analysis of the density", "program": "our DFT code", "known_error": "In our tests on over 100 crystals, our DFT code's and VASP's mean charges of an element differed by 0.01 e in the median, and by about 0.3 e at most, in perchlorates, where our DFT code's match a calculation with all the electrons."}, "notes": ["A Bader charge is not an oxidation state: in a salt it's usually smaller, and in an alloy it also counts how the atoms share the space.", "Our own script averages the atoms' charges, and gives any maximum of the density on a bond between two like atoms of a non-metal or metalloid to those atoms.", "The values leave out spin–orbit coupling.", "The remaining notes are on the crystal's structure and ground state.", "A partly filled 5f shell has several states in r²SCAN, and a calculation can end in one that is up to 0.1 eV per atom above the lowest, with another gap and another ranking of the magnetic orders.", "r²SCAN puts the filled 5f levels of plutonium too high and the empty ones too low, so the real gap may be much wider than r²SCAN's.", "r²SCAN can choose the wrong magnetic order, or give one to a crystal that really has none."], "caution": "The crystal's structure or ground state is in some doubt; see the notes after the results.", "structure": {"cell": {"a": 3.967, "c": 8.818}, "sites": [["Li", "1a", 0, 0, 0], ["Cu", "1b", 0.5, 0.5, 0], ["Pu", "2g", 0, 0.5, 0.3612], ["O", "1c", 0.5, 0.5, 0.5], ["O", "1d", 0, 0, 0.5], ["Se", "2g", 0, 0.5, 0.8282]], "relaxed_in": "r²SCAN", "starting_structure": "a calculated one from the Open Quantum Materials Database"}, "values": {"mean_charges_e": {"Li": 0.87, "Cu": 0.26, "Pu": 1.99, "O": -1.32, "Se": -1.24}, "mean_basin_volumes_Å3": {"Li": 3.3, "Cu": 15.2, "Pu": 19.2, "O": 12.0, "Se": 29.0}}, "ground_state": {"method": "r²SCAN", "program": "our DFT code", "energy_above_hull_meV_per_atom": 10, "magnetic_order": "ferromagnetic", "kind_of_order_is_decided_in_this_method": false}, "notes_on_the_results": {"notes": ["The remaining notes are on the crystal's structure and ground state.", "The ground state's moments on plutonium are the spins alone, without the orbital moments that spin–orbit coupling brings. The real moments on plutonium, and their order, may be quite different, or they may vanish.", "The magnetic order is undecided, since an order that lay near or below parallel spins in rougher runs has no final run on this structure.", "A distortion to a lower symmetry shifts atoms by up to 0.01 Å, which is averaged out in the structure that is given.", "The ground state's band edges weren't searched for again with spin–orbit coupling, so its gap with that may be too wide."]}, "run_times": {"this_property": ["Our DFT code, r²SCAN single point with Bader charges (32 atoms, 5×5×5 k-mesh, spin-polarised): 10 min on 16 vCPUs (Intel Xeon)."]}}